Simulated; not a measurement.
{"formula": "Mo3Si", "space_group": "Pm-3n", "property": "the elastic constants, and the bulk, shear and Young's moduli", "method": {"name": "small strains, starting from the crystal as relaxed in BEEF-vdW", "program": "VASP 6.6.1", "run_in": "BEEF-vdW", "as_run": ["VASP strained the relaxed crystal, in BEEF-vdW."], "in_general": "The cell is strained slightly along each independent direction, its atoms are relaxed, and the elastic constants are read from the stresses, in the ground state's own method and magnetic order. The moduli are Hill's means for a dense polycrystal at 0 K. They say how a perfect crystal gives at first, and nothing of when it yields or breaks. Our DFT code, VASP or ABINIT gives the forces and stresses, and our own scripts fit the constants to them. Outside our DFT code they also relax the atoms, and they correct VASP's stress for its cutoff."}, "notes": ["VASP strained the relaxed crystal, in BEEF-vdW."], "structure": {"cell": {"a": 4.91}, "sites": [["Mo", "6c", 0.25, 0, 0.5], ["Si", "2a", 0, 0, 0]], "relaxed_in": "BEEF-vdW", "starting_structure": "a measured one from the Crystallography Open Database"}, "values": {"bulk_modulus_in_GPa": 247, "shear_modulus_in_GPa": 130, "Young's_modulus_in_GPa": 333}, "notes_on_the_results": {"notes": ["Elastic constants in GPa (atoms relaxed under strains of about 2%): C₁₁ = 466, C₁₂ = 137, C₄₄ = 112.", "A polycrystal, by Hill's mean: bulk modulus 247 GPa, shear modulus 130 GPa, Young's modulus 333 GPa, Poisson's ratio 0.28."]}, "run_times": {"this_calculation": ["The learned potential PET-OMat, finite-difference Hessian to precondition DFT's relaxation, 2 runs (8 atoms): 10 to 11 s each on 4 vCPUs (AMD EPYC).", "VASP, BEEF-vdW relaxation in a fixed cell for the elastic constants, 2 runs (8 atoms, 14×14×14 k-mesh, 3 steps): 12 to 13 min each on 16 vCPUs.", "Together these used 6.6 vCPU-hours."]}}